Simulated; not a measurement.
{"film": "amorphous In–Ga–Zn oxide (In:Ga:Zn = 1:1:2)", "defect": "one added H", "method": "Plane-wave PAW DFT in VASP 6.6.1, with the potentials In_d, Ga_d_GW, Zn, O and H, at 450 eV, in a periodic amorphous cell of about 72 metal atoms, made self-consistent at the one k-point (¼, ¼, ¼). Each run begins with a rough one in PBEsol, which in a charged cell gives a BRMIX warning, as it starts from neutral atoms. Every run is a single point at a structure that r²SCAN relaxed in our DFT code, in a cell that a learned potential had quenched. A defect's structure is a minimum from a search about one site. It needn't be the lowest there, nor its charge the stable one. The cell has one defect for about 100 O, and a uniform background cancels any charge. Its O are matched to the perfect film's by the least movement, which also names any vacant site, and a distance from the defect is from the nearest of that site and its H. r²SCAN and LAK are meta-GGAs, and HSE06 is a screened hybrid. A hyperfine coupling, as ESR or ENDOR sees it, is between the cell's one unpaired electron and a nucleus, with the atoms at rest, scalar relativity and no spin–orbit coupling. It has an isotropic (Fermi contact) part and a dipolar one, and its principal values include both. The core's polarisation is included for O, and left out for the metals. The nuclear g-factors are 5.586 for ¹H, −0.758 for ¹⁷O, 1.231 for ¹¹⁵In, 1.344 for ⁶⁹Ga and 0.350 for ⁶⁷Zn, from PySCF's table. An atom's spin is that within its own sphere, so the atoms' spins add up to less than one, and H's small sphere holds only about 37% of a neutral H atom's. The spread is the share of the atoms over which the spin lies, by the participation ratio of their spins' sizes. The pattern's standard deviation is that in field of all the ESR lines together, resolved splittings included, from the couplings of all the cell's In, Ga and H, taken as those isotopes, over all directions, at a g of 2 and in a much greater field. It isn't one line's width, and where one nucleus gives most of it, ESR may see separate lines. In, Ga and Zn count as bonded to O within 2.65, 2.35 and 2.5 Å, and to H within 2.45, 2.2 and 2.25, and H to O within 1.3.", "film's_making": "The film is modelled by 8 cubic, periodic and stoichiometric cells of 162 atoms, with no surface and no hydrogen of their own. A learned potential cooled each from a melt, at 30 K/ps from 1,900 to 700 K, at no pressure. Most compositions were cooled more slowly, but those like this one then tend to crystallise. r²SCAN relaxed the cells to zero pressure, though a cube keeps a shear stress of about 1 GPa, and aged them: it put a vacancy (neutral, and +2) or a proton at each O, or a hydride beside each metal atom, relaxed, undid that and relaxed again, and kept any form that was over 0.04 eV lower with no O–O or metal–metal bond. A wider search can still find lower ones. A sputtered or ALD film isn't made so, and its structure may differ.", "known_errors": "Such a form is almost never the stable one, and many sites have none. Of about 2,100, 99% lay over the mean of the two neighbouring charges in HSE06, and a neutral H atom by 1.7 to 3.2 eV. In eight small radicals in r²SCAN, each element's largest principal values were on average within 3% of those of PySCF with all electrons. In another, whose spin lies in a p orbital of O, r²SCAN's isotropic part there was 50% too large, and HSE06's 4%. At a Zn with spin in its d shell, the core's term that is left out can exceed the isotropic coupling. In six defects' cells in r²SCAN, four k-points moved the largest isotropic coupling by at most 3%, though in three the gap closed, so a larger cell, which wasn't tried, might not hold the electron so. LAK's and HSE06's values are at r²SCAN's structure, and would differ at their own. No second code has repeated a film.", "lab_check": "Against the largest principal values at ten nuclei, of interstitial Zn in ZnSe, H in CaF₂, muonium in MgO and the radicals ZnH, GaO and InO, HSE06's median miss was 5%, with eight within 30%, which passes our bars of 15% and three quarters. r²SCAN's was 5%, and LAK's 6%. But the only Ga and In among them, in GaO and InO, were 46 and 68% too small in HSE06, 30 and 44% in r²SCAN, and 10 and 12% in LAK. We found no measured coupling of a vacancy, or in a film.", "series": "Hyperfine couplings: added H atoms in amorphous In–Ga–Zn oxide (In:Ga:Zn = 1:1:2)", "cell": {"name": "cell 6, site 120", "atoms_with_no_defect": "In18 Ga18 Zn36 O90", "side_Å": 12.8, "film's_density_g/cm³": 5.67}, "charge": "0", "hydrogen_is": "H on metal", "atoms_within_4_Å_of_the_defect_or_described_below,_by_their_numbers_in_this_cell,_xyz_in_Å": "H 162: 0.00 0.00 0.00; Zn 66: -1.44 0.99 -0.06; O 76: -1.84 -0.81 1.08; Zn 54: -0.18 -1.80 1.40; O 159: -0.10 2.20 -1.17; O 103: -0.31 -2.40 -0.63; O 146: 1.10 -0.55 2.28; O 85: 2.38 0.36 -1.07; In 10: 2.44 0.37 0.97; Ga 18: 1.12 1.15 -2.15; O 113: -1.35 1.86 1.77; O 120: -2.51 -0.09 -1.50; O 160: -0.02 -0.06 -2.96; Zn 45: -2.28 -1.87 -0.54; O 145: 1.54 2.29 1.61; In 7: 0.17 1.20 3.02; Zn 69: 0.28 -2.05 -2.60; O 129: 3.02 -1.92 0.45; Ga 28: -1.78 0.46 -3.13; Zn 59: 0.55 3.60 0.12; Zn 40: 3.07 -1.48 -1.43; O 97: -2.91 2.49 -0.29; In 2: -2.96 0.41 2.45", "electrons": "one fewer than O²⁻, OH⁻, H⁻ and H₂ need, as with a neutral H atom or a hole on O", "spin's_spread": {"r²SCAN": 0.032, "LAK": 0.032, "HSE06": 0.028}, "atom_with_the_most_spin_in_its_sphere": {"r²SCAN": "H 162", "LAK": "H 162", "HSE06": "H 162"}, "nuclei,_which_are_any_H_and_the_atoms_with_the_most_spin_or_contact_density": [{"nucleus": "¹H of atom 162", "neighbours_(and_how_many_O_each_metal_has)": "Zn at 1.75 Å (5 O); nearest O at 2.28 and 2.49 Å", "spin_in_s,_p_and_d": {"r²SCAN": "0.259 0.001 0.000", "LAK": "0.259 0.001 0.000", "HSE06": "0.278 0.000 0.000"}, "isotropic_coupling_MHz": {"HSE06": 1054}, "principal_values_MHz": {"HSE06": [1051, 1055, 1058]}}, {"nucleus": "¹⁷O of atom 76", "neighbours_(and_how_many_O_each_metal_has)": "Zn at 1.95 Å (4 O), Zn at 1.98 Å (5 O), In at 2.16 Å (6 O), Zn at 2.17 Å (5 O); H at 2.28 Å", "from_the_defect_Å": 2.28, "in_the_perfect_film": "Zn at 1.95 Å (4 O), Zn at 1.99 Å (5 O), Zn at 2.06 Å (5 O), In at 2.16 Å (6 O)", "moved_from_there_Å": 0.12, "spin_in_s,_p_and_d": {"r²SCAN": "0.005 0.149 0.000", "LAK": "0.006 0.162 0.000", "HSE06": "0.006 0.153 0.000"}, "isotropic_coupling_MHz": {"HSE06": -37}, "principal_values_MHz": {"HSE06": [-7, -8, -95]}}, {"nucleus": "¹⁷O of atom 159", "neighbours_(and_how_many_O_each_metal_has)": "Ga at 1.89 Å (4 O), Zn at 2.01 Å (5 O), Zn at 2.12 Å (5 O), In at 2.27 Å (6 O)", "from_the_defect_Å": 2.49, "in_the_perfect_film": "Ga at 1.88 Å (4 O), Zn at 2.02 Å (5 O), Zn at 2.07 Å (5 O), In at 2.31 Å (6 O)", "moved_from_there_Å": 0.09, "spin_in_s,_p_and_d": {"r²SCAN": "0.004 0.070 0.000", "LAK": "0.004 0.072 0.000", "HSE06": "0.004 0.067 0.000"}, "isotropic_coupling_MHz": {"HSE06": -28.7}, "principal_values_MHz": {"HSE06": [-15.3, -15.5, -55.4]}}, {"nucleus": "⁶⁷Zn of atom 66", "neighbours": "O at 2.04, 2.09, 2.11, 2.12 and 2.17 Å; H at 1.75 Å; nearest metal In at 3.00 Å", "from_the_defect_Å": 1.75, "in_the_perfect_film": "O at 2.05, 2.06, 2.07, 2.09 and 2.10 Å; nearest metal In at 2.94 Å", "moved_from_there_Å": 0.07, "spin_in_s,_p_and_d": {"r²SCAN": "-0.007 0.009 0.062", "LAK": "-0.008 0.007 0.066", "HSE06": "-0.005 0.012 0.052"}, "isotropic_coupling_MHz": {"HSE06": -26.4}, "principal_values_MHz": {"HSE06": [-8.6, -32.0, -38.7]}}, {"nucleus": "¹¹⁵In of atom 10", "neighbours": "O at 2.04, 2.06, 2.09, 2.21 and 2.42 Å; nearest metal Zn at 3.10 Å", "from_the_defect_Å": 2.66, "in_the_perfect_film": "O at 2.03, 2.05, 2.08, 2.20 and 2.45 Å; nearest metal Zn at 3.11 Å", "moved_from_there_Å": 0.04, "spin_in_s,_p_and_d": {"r²SCAN": "-0.003 -0.003 0.001", "LAK": "-0.003 -0.003 0.001", "HSE06": "-0.003 -0.003 0.001"}, "isotropic_coupling_MHz": {"HSE06": -84.2}, "principal_values_MHz": {"HSE06": [-82.4, -84.5, -85.7]}}, {"nucleus": "⁶⁹Ga of atom 18", "neighbours": "O at 1.84, 1.85, 1.85 and 1.89 Å; nearest metal Ga at 3.14 Å", "from_the_defect_Å": 2.69, "in_the_perfect_film": "O at 1.83, 1.85, 1.85 and 1.88 Å; nearest metal Ga at 3.13 Å", "moved_from_there_Å": 0.02, "spin_in_s,_p_and_d": {"r²SCAN": "-0.002 -0.002 -0.001", "LAK": "-0.002 -0.003 -0.001", "HSE06": "-0.001 -0.002 -0.001"}, "isotropic_coupling_MHz": {"HSE06": -25.0}, "principal_values_MHz": {"HSE06": [-24.5, -25.1, -25.3]}}, {"nucleus": "⁶⁷Zn of atom 54", "neighbours": "O at 1.95, 1.99, 2.06 and 2.12 Å; nearest metal Zn at 2.86 Å", "from_the_defect_Å": 2.29, "in_the_perfect_film": "O at 1.95, 1.99, 2.06 and 2.10 Å; nearest metal Zn at 2.84 Å", "moved_from_there_Å": 0.02, "spin_in_s,_p_and_d": {"r²SCAN": "-0.004 -0.004 0.005", "LAK": "-0.004 -0.004 0.005", "HSE06": "-0.004 -0.004 0.004"}, "isotropic_coupling_MHz": {"HSE06": -18.0}, "principal_values_MHz": {"HSE06": [-16.8, -18.4, -18.7]}}, {"nucleus": "¹¹⁵In of atom 2", "neighbours": "O at 2.11, 2.14, 2.16, 2.21, 2.27 and 2.29 Å; nearest metal Zn at 2.85 Å", "from_the_defect_Å": 3.87, "in_the_perfect_film": "O at 2.12, 2.14, 2.16, 2.21, 2.29 and 2.30 Å; nearest metal Zn at 2.85 Å", "moved_from_there_Å": 0.03, "spin_in_s,_p_and_d": {"r²SCAN": "-0.001 -0.001 0.001", "LAK": "-0.001 -0.001 0.001", "HSE06": "-0.001 -0.001 0.001"}, "isotropic_coupling_MHz": {"HSE06": -23.1}, "principal_values_MHz": {"HSE06": [-21.7, -23.5, -24.0]}}], "ESR_pattern's_standard_deviation_mT": {"whole": {"r²SCAN": 20.2, "LAK": 20.0, "HSE06": 21.0}, "without_the_nucleus_that_adds_most": {"r²SCAN": 9.4, "LAK": 9.4, "HSE06": 9.2}}, "run_times": ["r²SCAN single point with spin, and hyperfine couplings, in VASP (163 atoms): 1,163 s on 16 vCPUs (Intel Xeon).", "LAK single point with spin, and hyperfine couplings, in VASP (163 atoms): 2,674 s on 16 vCPUs (Intel Xeon).", "HSE06 single point with spin, and hyperfine couplings, in VASP (163 atoms): 4,660 s on 32 vCPUs (AMD EPYC)."]}